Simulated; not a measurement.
{"formula": "Ag3In8Ga", "space_group": "Pm-3m", "property": "optical response and colour of a metal", "method": {"name": "r²SCAN", "program": "dft", "known_error": "In our tests on 21 metals, its reflectance near 633 nm missed the measured one by 4 percentage points in the median, but by 19 to 28 in copper, TiN and AuAl₂, and in an earlier test by 38 in VN."}, "notes": ["The spectrum is that of independent particles, without local fields or spin–orbit coupling. The free electrons' damping isn't calculated, but taken as 0.1 eV. The transitions between bands are smeared by 0.1 eV, and their lifetimes, which would smooth peaks and dips, are left out.", "A reflectance is a flat surface's at normal incidence, and the colour is that of its mirror reflection in daylight. They and ε are means over polarisations. The film is free-standing and has that mean ε, and the sunlight is AM1.5G. The sphere is far smaller than the wavelength, and a value for a range is a mean over photon energy.", "r²SCAN puts the filled d bands of Ag too high, so any transitions from them begin too low, in a true metal by some tenths of an eV.", "The lowest plasmon is taken as the first energy at which ε₁ rises through zero with an ε₂ under 2, or under 5 if that zero is sharp. The strongest peak of energy loss can lie far higher. Over 8 eV ε₁ often grazes zero, so the plasmon can be many eV wide, and another zero could have counted. Its energy hasn't been tested against measurement."], "values": {"unscreened_plasma_energy_of_free_electrons_eV": 6.36, "lowest_plasmon_eV": 10.65, "interband_onset_eV": null, "reflectance_percent": {"450 nm": 81, "550 nm": 83, "633 nm": 83, "650 nm": 83}, "permittivity_at_633_nm": {"ε1": -31, "ε2": 20}, "interband_ε2": {"0.5 eV": 129, "0.75 eV": 52, "1 eV": 45, "1.25 eV": 58, "1.5 eV": 49, "2 eV": 18, "3 eV": 5.9, "5 eV": 2.2}, "plasmonic_quality_−ε1/ε2_at_633_nm": 1.5, "colour_CIELAB": {"L*": 93, "a*": 0, "b*": 1, "C*": 1}, "sunlight_absorbed_by_an_opaque_piece_percent": 18, "daylight_through_a_10_nm_film_percent": 18, "absorption_of_a_small_sphere_in_water_um2_per_um3": {"400 to 700 nm": 8.0, "700 to 1350 nm": 2.0}, "mean_interband_ε2_from_800_to_2500_nm": 59}, "structure": {"cell": {"a": 6.631}, "sites": [["Ag", "3c", 0, 0.5, 0.5], ["In", "8g", 0.2512, 0.2512, 0.2512], ["Ga", "1a", 0, 0, 0]], "relaxed_in": "r²SCAN", "starting_structure": "a calculated one from the Alexandria database"}, "ground_state": {"method": "r²SCAN", "program": "dft", "energy_above_hull_meV_per_atom": 3, "magnetic_order": "none"}, "notes_on_the_results": {"notes": ["With the transitions between bands, the lowest plasmon lies at 10.65 eV, where the mean ε₁ rises through zero and ε₂, with the free electrons' part, is 0.65.", "Up to 8 eV, the mean ε₂ of the transitions between bands has a local peak of 60 at 1.3 eV. It is already over 1 at 0.3 eV, the lowest energy that is looked at, so no onset is given. A clear window, in which it stays under 1 just above the plasmon, is looked for only where the plasmon lies under 5 eV.", "The absorption of a small sphere of it in water has no strong, clear peak between 0.5 and 5 eV, but rises to 221 μm² per μm³ by 5 eV. The sphere's plasmon needs ε₁ near −3.5 and a small ε₂."]}, "run_times": {"this_property": ["r²SCAN single point with independent-particle optics (12 atoms, 256 k-points, 172 bands, k·p interpolation between the k-points): 90 s on 4 vCPUs (AMD EPYC)."]}}